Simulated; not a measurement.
{"formula": "Ba4B2ON4", "space_group": "Cmce", "property": "point defect", "of": {"defect": "C on N's site"}, "method": {"name": "HSE06 supercell at one k-point, with the atoms held where r²SCAN left them after a search in PBEsol, and corrected for its size", "program": "VASP 6.6.1, with our DFT code for the band gap and the permittivities, and pydefect 0.10.1 for the correction"}, "notes": ["Charges from +1 to −1 were calculated, in a supercell of 66 atoms whose images lie 10.3 Å apart. There, at one mean-value k-point, away from Γ, VASP relaxed nine defect structures with PBEsol, and then, with r²SCAN, the best at each charge that the defect held. A relaxation stops, often at its first step in the second functional, once it is predicted to gain under 4 meV more in the first or 8 meV in the second, and that gain is counted. One that runs out of steps may have up to 50 meV left. The size correction (after Kumagai and Oba) uses a static permittivity of 16.3 to 18.0 by axis.", "Each charge's spin was chosen at a k-point that splits degenerate levels, and in PBEsol unless another came close there, so a higher one may be the true one. Only the nearest neighbours are listed, so longer bonds may be left out.", "The remaining notes are on the crystal's structure and ground state.", "The gap in r²SCAN is typically 20 to 30% too narrow, by our tests."], "caution": "Some of these results are doubtful; see the notes after them.", "structure": {"cell": {"a": 15.813, "b": 7.295, "c": 7.323}, "sites": [["Ba", "8d", 0.1741, 0, 0], ["Ba", "8f", 0, 0.1936, 0.3065], ["B", "8d", 0.3623, 0, 0], ["O", "4a", 0, 0, 0], ["N", "16g", 0.1342, 0.13, 0.6289]], "relaxed_in": "r²SCAN", "starting_structure": "a measured one from the Crystallography Open Database"}, "values": {"host_band_gap_eV": 4.0, "stable_charges": [1, 0, -1], "transition_levels": [{"charges": "+1/0", "above_valence_band_eV": 0.77, "below_conduction_band_eV": 3.23}, {"charges": "0/-1", "above_valence_band_eV": 1.63, "below_conduction_band_eV": 2.37}]}, "ground_state": {"method": "r²SCAN", "program": "our DFT code", "energy_above_hull_meV_per_atom": 0, "magnetic_order": "none"}, "notes_on_the_results": {"notes": ["VASP then ran HSE06 on four of the defect's structures and on the perfect cell, with the atoms held. Those are the states that were stable in r²SCAN or might become so, and the hybrid hasn't tested any other charge. The valence-band top is the perfect cell's highest level, moved by r²SCAN's step from its k-point to the true top, and the gap of 4.0 eV is HSE06's by our DFT code.", "As the Fermi level rises through the gap, the defect's charge goes from +1 to 0, then −1. (+1/0) lies 0.77 eV above the valence-band top and 3.23 eV below the conduction-band bottom. (0/−1) lies 1.63 eV above the valence-band top and 2.37 eV below the conduction-band bottom.", "Counting from the valence-band top, the study from r²SCAN's energies, in the same gap, has (+1/0) at 0.80 eV; (0/−1) at 1.70 eV.", "At a charge of −1, it has 1 B at 1.42 Å, where N had 1 B at 1.34 Å. At a charge of 0, with one unpaired electron and 80% of the atoms' spin on one C and one N, it has 1 B at 1.44 Å, where N had 1 B at 1.34 Å. At a charge of +1, with two unpaired electrons and 81% of the atoms' spin on one C and one N, it has 1 B at 1.47 Å, where N had 1 B at 1.34 Å.", "HSE06 often makes so wide a gap too narrow, by a few tenths of an eV or, in the widest, by over 2 eV, so levels may lie further from one edge or both than is given, and one just inside the true gap may be missed."], "on_the_method": {"known_error": "Only two deep acceptors' levels were checked, which were 0.06 and 0.13 eV deeper than measured."}}, "run_times": {"this_property": ["Our DFT code, r²SCAN single point (22 atoms, 36 k-points): 8 s on 4 vCPUs (AMD EPYC).", "Our DFT code, HSE06 single point with band energies, 2 runs (22 atoms, 3×3×3 k-mesh): 55 s (bands at 1 k-point) and 2.9 min (bands at 2 k-points) on 16 vCPUs.", "Our DFT code, r²SCAN single point with band energies (22 atoms, 48 k-points, bands at 4 k-points): 15 s on 4 vCPUs (AMD EPYC).", "Our DFT code, r²SCAN DFPT Γ-point phonons, permittivity and Born charges with their ground state (22 atoms, 36 k-points, further k-points of its own for the field's response): 55 s on 16 vCPUs (AMD EPYC).", "pydefect, finite-size charge corrections, 17 runs: 2 to 4 s each on 4 vCPUs (AMD EPYC), summing to 43 s.", "Its runs, timed or not, include those on the perfect crystal, and the semilocal search for the defect's structures."]}}